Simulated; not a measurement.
{"material": "amorphous Zn₃₉Sn₃₁Mg₃₀ oxide", "family": "amorphous oxide semiconductors", "design": {"base": "Zn", "second": "Mg", "second_percent": 30, "third": "Sn", "third_percent": 31, "fourth": null, "fourth_percent": 0}, "nominal_atomic_percent": {"Mg": 12.99, "O": 56.71, "Sn": 13.42, "Zn": 16.88}, "method": "One cell of this glass, which learned potentials quenched from the melt and DFT then relaxed. One cell's values scatter about the glass's. Springs kept the hot anions from pairing. So fast a quench leaves more disorder than a real glass has, and the composition may really crystallise or unmix. VASP then calculated the cells in r²SCAN+rVV10 at one k-point, without spin. A cell counts as relaxed if no force is over 0.15 eV/Å. A learned potential proposes how the ions follow a strain or a field, and directions in which it slides are pinned. That can leave one cell's modulus a fifth too high. The moduli are Voigt's averages, an upper bound. Neighbours are counted within 1.32 times the cation's usual distance to its three nearest anions, and their means are over the cations. The mean bond length averages each kind of bond's median. The formation energy is from the elements' crystals and molecules, whose runs had their own cutoff and k-meshes, with no correction. The electrons' responses are plain r²SCAN's. ε∞ is from our DFT code, by perturbation theory on a 3×3×3 mesh, with the cells as VASP had relaxed them. The ions' part of κ is VASP's, with Born charges from a finite field at one k-point. The spectrum is VASP's, of independent electrons on a 3×3×3 mesh, with the empty bands raised by HSE06's shift. Tauc's line is fitted where α is 30,000 to 200,000 per cm, and no gap is given where it ends well below the cells' lowest transitions. The index is at 633 nm, from our DFT code's ε∞, with that spectrum's dispersion.", "check_against_measurements": {"summary": "Against measurements on dense films and bulk glasses of oxides and oxynitrides, this method's mean error, and its root-mean-square error in a change, were: density 1% low and 5% (45 cases); Young's modulus 18% low and 21% (29 cases); index 1% high and 3% (34 cases); dielectric constant κ 3% low and 37% (76 cases); Tauc gap 13% low and 23% (31 cases, and 1 with no value). Over amorphous materials of all sorts, they were 1% high and 2% for 50 bond lengths, and 1% high and 13% for 53 coordination numbers. No formation energy or thermal conductivity was compared. Those cases had ε∞ from VASP's finite field at one k-point, so the index and κ with our DFT code's ε∞ haven't been compared with measurements.", "properties": {"density": {"bar": "met", "least_change_taken_as_resolved": "12%"}, "Young's modulus": {"bar": "missed, with an error in a change of 21% (23% among films), against a bar of 11% and 64% for predicting no change", "least_change_taken_as_resolved": "26%"}, "refractive index": {"bar": "missed, with an error in a change of 4.1% among films, against a bar of 3.5% and 19% for predicting no change", "least_change_taken_as_resolved": "7%"}, "dielectric constant κ": {"bar": "missed, with an error in a change of 37% (45% among films), against a bar of 15% and 90% for predicting no change", "least_change_taken_as_resolved": "57%"}, "mean bond length": {"bar": "missed, with an error in a change of 2.7% among films, against a bar of 2% and 22% for predicting no change", "least_change_taken_as_resolved": "4%"}, "mean coordination number": {"bar": "missed, with an error in a change of 13% (15% among films), against a bar of 10% and 69% for predicting no change", "least_change_taken_as_resolved": "17%"}}}, "atoms_in_the_cell": {"Mg": 13, "O": 58, "Sn": 14, "Zn": 17}, "density_g_per_cm3": 5.501, "youngs_modulus_gpa": 128.862, "mean_coordination": 5.023, "mean_bond_length_angstrom": 2.033, "formation_energy_ev_per_atom": -2.005, "static_dielectric_constant": 14.273, "refractive_index": 2.019, "bulk_modulus_gpa": 126.598, "shear_modulus_gpa": 48.431, "electronic_dielectric_constant": 3.905, "hse06_gap_between_levels_at_gamma_ev": 2.613, "failures": [], "structure_from_the_learned_potential": {"cubic_cell_side_angstrom": 10.691, "positions_angstrom": {"Mg": [[0.993, 9.602, 1.899], [4.227, 4.872, 6.822], [8.969, 8.829, 7.377], [6.497, 6.264, 8.003], [0.371, 4.364, 3.067], [9.804, 6.154, 8.141], [5.839, 6.593, 3.756], [10.065, 1.377, 2.872], [8.157, 4.273, 3.052], [3.221, 7.842, 1.194], [0.876, 1.054, 8.018], [7.255, 2.943, 8.046], [5.179, 10.576, 0.877]], "O": [[0.486, 2.72, 9.247], [8.732, 7.331, 1.247], [4.775, 8.349, 4.954], [5.632, 1.799, 7.902], [9.6, 5.863, 3.489], [7.332, 9.929, 9.671], [1.333, 0.848, 2.076], [6.722, 1.205, 1.185], [10.155, 7.892, 5.878], [4.494, 0.74, 10.014], [4.601, 10.01, 7.406], [6.225, 4.457, 7.303], [7.983, 7.071, 7.068], [8.156, 0.227, 3.533], [2.655, 0.278, 5.34], [9.853, 1.731, 0.867], [9.932, 7.994, 8.878], [7.377, 5.263, 4.637], [4.351, 8.938, 0.1], [9.452, 9.902, 1.049], [1.847, 3.026, 3.711], [10.415, 8.866, 3.321], [8.322, 4.024, 1.134], [8.386, 2.13, 9.409], [5.52, 0.334, 4.852], [9.685, 3.112, 3.723], [0.335, 4.459, 1.053], [2.291, 4.903, 6.261], [8.828, 5.05, 9.447], [4.015, 3.791, 2.544], [1.006, 5.601, 8.786], [1.387, 10.535, 9.643], [4.37, 0.789, 2.495], [4.59, 6.718, 7.568], [10.006, 5.259, 6.319], [1.0, 7.719, 0.933], [4.819, 5.315, 4.948], [6.531, 9.263, 1.801], [3.223, 6.093, 0.159], [2.636, 8.278, 8.404], [4.386, 2.914, 5.632], [3.428, 4.264, 8.571], [7.917, 2.579, 6.156], [6.527, 6.749, 9.902], [6.481, 5.662, 1.987], [2.796, 1.819, 7.897], [7.682, 10.139, 6.645], [2.643, 9.006, 2.789], [5.392, 3.901, 10.487], [2.083, 8.068, 5.543], [0.495, 2.572, 6.628], [7.538, 7.981, 4.189], [2.679, 2.591, 0.278], [0.136, 10.114, 7.127], [6.673, 2.98, 3.59], [10.499, 0.569, 4.695], [1.582, 5.914, 3.704], [4.247, 6.724, 2.495]], "Sn": [[7.74, 5.763, 0.412], [9.708, 3.477, 10.479], [0.555, 9.462, 5.232], [3.761, 8.306, 6.708], [4.185, 1.147, 6.504], [4.668, 5.114, 1.236], [8.349, 8.972, 2.581], [4.182, 2.601, 9.508], [6.356, 1.126, 3.15], [6.245, 3.783, 5.373], [8.276, 0.653, 0.087], [2.897, 2.168, 2.205], [8.749, 6.562, 5.231], [1.555, 3.853, 7.85]], "Zn": [[1.347, 1.782, 5.075], [3.176, 4.461, 4.3], [8.579, 0.8, 5.516], [3.331, 9.979, 9.474], [1.095, 1.367, 0.098], [6.4, 10.691, 8.183], [2.955, 7.327, 3.792], [0.863, 8.945, 8.567], [1.281, 5.754, 0.094], [3.801, 10.068, 3.903], [3.179, 6.372, 8.959], [0.167, 6.996, 2.603], [9.651, 3.436, 5.653], [6.496, 9.309, 5.337], [6.252, 8.456, 10.664], [0.982, 6.179, 5.608], [9.94, 8.233, 0.027]]}}, "structure_relaxed_by_dft": {"cubic_cell_side_angstrom": 10.664, "positions_angstrom": {"Mg": [[0.991, 9.575, 1.886], [4.218, 4.867, 6.806], [8.947, 8.822, 7.359], [6.482, 6.248, 7.99], [0.364, 4.352, 3.059], [9.782, 6.144, 8.121], [5.825, 6.592, 3.75], [10.036, 1.366, 2.859], [8.128, 4.271, 3.043], [3.205, 7.816, 1.189], [0.864, 1.052, 7.997], [7.233, 2.932, 8.017], [5.154, 10.538, 0.887]], "O": [[0.485, 2.717, 9.223], [8.721, 7.309, 1.255], [4.771, 8.321, 4.932], [5.612, 1.794, 7.879], [9.576, 5.835, 3.483], [7.332, 9.892, 9.641], [1.327, 0.84, 2.073], [6.695, 1.198, 1.176], [10.13, 7.88, 5.859], [4.483, 0.732, 9.997], [4.599, 9.981, 7.38], [6.205, 4.447, 7.291], [7.956, 7.069, 7.055], [8.131, 0.229, 3.516], [2.633, 0.246, 5.335], [9.828, 1.727, 0.868], [9.901, 7.975, 8.851], [7.35, 5.262, 4.627], [4.343, 8.903, 0.095], [9.426, 9.88, 1.051], [1.823, 3.02, 3.697], [10.398, 8.845, 3.308], [8.293, 3.994, 1.129], [8.369, 2.12, 9.37], [5.503, 0.335, 4.848], [9.65, 3.096, 3.71], [0.33, 4.457, 1.054], [2.287, 4.893, 6.24], [8.816, 5.05, 9.431], [4.004, 3.779, 2.541], [1.01, 5.602, 8.754], [1.377, 10.501, 9.62], [4.355, 0.786, 2.496], [4.591, 6.704, 7.55], [9.978, 5.249, 6.311], [1.004, 7.707, 0.918], [4.798, 5.319, 4.94], [6.5, 9.231, 1.808], [3.213, 6.068, 0.162], [2.633, 8.26, 8.377], [4.366, 2.907, 5.603], [3.424, 4.245, 8.545], [7.895, 2.57, 6.139], [6.491, 6.71, 9.891], [6.481, 5.633, 2.003], [2.784, 1.799, 7.872], [7.67, 10.124, 6.631], [2.634, 8.977, 2.777], [5.395, 3.88, 10.474], [2.08, 8.04, 5.53], [0.49, 2.564, 6.613], [7.527, 7.968, 4.182], [2.671, 2.584, 0.271], [0.127, 10.094, 7.108], [6.65, 2.986, 3.574], [10.469, 0.565, 4.675], [1.575, 5.892, 3.688], [4.246, 6.712, 2.482]], "Sn": [[7.727, 5.743, 0.421], [9.687, 3.469, 10.451], [0.568, 9.443, 5.215], [3.76, 8.282, 6.685], [4.174, 1.141, 6.48], [4.667, 5.101, 1.239], [8.328, 8.954, 2.58], [4.179, 2.591, 9.485], [6.334, 1.134, 3.142], [6.226, 3.782, 5.359], [8.251, 0.656, 0.082], [2.885, 2.164, 2.197], [8.724, 6.551, 5.219], [1.552, 3.847, 7.827]], "Zn": [[1.341, 1.774, 5.062], [3.163, 4.441, 4.293], [8.57, 0.806, 5.498], [3.325, 9.945, 9.442], [1.085, 1.36, 0.095], [6.388, 10.662, 8.162], [2.954, 7.298, 3.79], [0.861, 8.915, 8.542], [1.264, 5.76, 0.085], [3.8, 10.031, 3.891], [3.179, 6.36, 8.939], [0.159, 6.977, 2.589], [9.628, 3.43, 5.636], [6.491, 9.287, 5.327], [6.242, 8.427, 10.64], [0.982, 6.176, 5.597], [9.905, 8.224, 0.021]]}}, "run_times": ["r²SCAN response to a field in our DFT code, 4 runs (99 to 102 atoms): 25 to 27 s each on one H100."]}